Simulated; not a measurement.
{"step": "CH3C(CH2)CH3* → CH3C(CH)CH3* + H*", "face": "Ru(10-15)", "about": "Part of a network of reactions for the thermal atomic layer deposition of Ru on itself. The slab was cut from the crystal at rev-vdW-DF2's lattice (a = 2.711, c = 4.276 Å), and is 7.2 Å thick, with its lowest 50% of atoms held. It has narrow (0001) terraces, between steps of both close-packed sorts. In rev-vdW-DF2's tests of this slab with Cl, CO and an adatom, a finer k-mesh than the energies' moved an energy of adsorption by up to 0.01 eV (0.6%), a wider cell (where the site was the same) by 0.01 eV (0.6%), and more held layers by 0.13 eV (7.0%), where the percentages are of those energies' mean size.", "method": "Plane-wave PAW DFT in our DFT code. rev-vdW-DF2 made the structures and vibrations, from starts that learned potentials proposed, and r²SCAN+rVV10, optB88-vdW and RPBE are single points on those structures. optB88-vdW is close kin to rev-vdW-DF2, so their agreement shows little, and RPBE has no dispersion, so it binds large fragments too weakly. A star marks what is adsorbed. Each fragment is alone in its cell on a clean face, where a film that grows is crowded and rough. Energies are electronic, with no zero-point energy unless they say so. The slab is Ru80, with its lowest 40 atoms held, in a cell of 1.35 nm² by 25 Å, with a dipole correction. Its k-mesh is 2×2 shifted for structures and 3×3 for energies, which are extrapolated from a Gaussian smearing of 0.2 eV. Each energy had a search for lower electronic states. rev-vdW-DF2's also tested for a magnet, and the other methods have spin only where it found one. Wavenumbers are with the slab held still, so by the reduced mass the stretch of a bond to one of its atoms is too low, by up to about half where that atom is much the lighter. Reactants and products are each at their lowest found, and apart, from runs that aren't among those timed here. Free molecules and solids were relaxed in rev-vdW-DF2 too, in cells and meshes of their own, and each method has one cutoff for them and the slab. Atoms count as bonded within 1.22 times the sum of their covalent radii plus 0.1 Å, and hollows of different stacking aren't told apart.", "search": "The learned potential PET-MAD began 18 scans and 40 guesses with the bonds half made, and refined the lowest, which it also tried at 24 other places. Another learned potential climbed from 32 copies of the lowest tops. DFT tried 2 of the lowest paths, and a lower one may exist. Moves between sites and conformers are taken to be faster than the step. One calculator jumped between all these structures, which is the likely cause of any warning on its trajectory's energy.", "known_errors": ["Against 15 barriers of small molecules on Ru, Rh, Ir and NiAl, derived from measurements (three are those of functionals that match molecular beams, one of them RPBE), the mean absolute error was 0.41 eV (46% of the mean size) in rev-vdW-DF2, 0.50 (55%) in r²SCAN+rVV10, 0.35 (39%) in optB88-vdW and 0.16 (18%) in RPBE. On average rev-vdW-DF2 put the 7 from the gas 0.56 eV (77%) too low, the 5 splittings on the surface 0.29 eV (31%) too low and the 3 recombinations 0.28 eV (22%) too high. In rev-vdW-DF2, 29 differences between them of over 0.2 eV (0.87 on average) were 58% off, and 86% had the right sign. So rev-vdW-DF2 missed our pass mark (0.2 eV and 25%, with differences under 50% off and 85% right in sign). RPBE met it. Trends between faces are barely tested. No measured case had a halogen, a precursor or a large ligand, or was on Mo or a silicide.", "A random 162 steps were searched again on PET-MAD alone, about three times as hard and from another seed. In rev-vdW-DF2 its top was over 0.1 eV lower (about 14% of a typical barrier) in 24, and that much higher in 11. Only 10 of the lower ones were converged saddles that lead to the products, and those were at most 0.5 eV lower.", "As a test of the program alone, VASP made r²SCAN+rVV10 single points on the same structures for 1099 steps of smaller fragments without spin. Its barriers differed from our DFT code's by a mean 0.004 eV (0.6% of their mean size), and by at most 0.03."], "outcome": "The top is a saddle that was converged on DFT's forces, with a negative curvature along its mode. DFT relaxations from its two sides gave the structures before and after it. Those could stop at 0.05 eV/Å, so either may be a shelf and no true minimum.", "top_above_the_reactants_eV": {"rev-vdW-DF2": 0.57, "r²SCAN+rVV10": 0.6, "optB88-vdW": 0.63, "RPBE": 0.6, "range": "0.06 eV, 10% of their mean size (0.06 eV without RPBE)"}, "top_above_the_free_molecule_eV": {"rev-vdW-DF2": -1.23, "r²SCAN+rVV10": -1.5, "optB88-vdW": -1.14, "RPBE": -0.1, "range": "1.40 eV, 141% of their mean size (0.36 eV without RPBE)", "signs": "agree"}, "reaction_energy_eV": {"rev-vdW-DF2": -0.08, "r²SCAN+rVV10": -0.13, "optB88-vdW": 0.02, "RPBE": -0.06, "range": "0.15 eV, of values near zero (0.15 eV without RPBE)", "signs": "too near zero to tell"}, "rates": {"about": "By transition-state theory, at kT/h over the highest in free energy of the top and the two sides, with no tunnelling, diffusion or count of equivalent paths. Where two fragments meet, a constant is per site, and is to be multiplied by both coverages. The adsorbate's atoms vibrate harmonically on a rigid slab, with imaginary modes and those under 50 cm⁻¹ raised to that, which understates the entropy of what is loosely bound.", "°C": [200, 300, 400], "forward": {"rev-vdW-DF2_zero_point_change_to_the_top_eV": -0.14, "rev-vdW-DF2_prefactor_over_the_top_at_300_°C_per_s": "4.0e+12", "log10_rate_constant_per_s": {"rev-vdW-DF2": [8.0, 8.8, 9.4], "r²SCAN+rVV10": [7.7, 8.6, 9.2], "optB88-vdW": [7.3, 8.3, 9.0], "RPBE": [7.7, 8.6, 9.2], "range": [0.7, 0.5, 0.4], "range_without_RPBE": [0.7, 0.5, 0.4]}}, "backward": {"rev-vdW-DF2_zero_point_change_to_the_top_eV": 0.0, "rev-vdW-DF2_prefactor_over_the_top_at_300_°C_per_s": "5.7e+12", "log10_rate_constant_per_s": {"rev-vdW-DF2": [5.7, 7.0, 7.9], "r²SCAN+rVV10": [4.9, 6.3, 7.3], "optB88-vdW": [6.2, 7.4, 8.2], "RPBE": [5.7, 7.0, 7.9], "range": [1.3, 1.1, 0.9], "range_without_RPBE": [1.3, 1.1, 0.9]}}, "from_the_gas": {"about": "Of an ideal gas that is trapped at every collision, and then either leaves or takes this step, on 15 sites a nm².", "collisions_per_site_and_s_at_10_Pa": [11000.0, 9800.0, 9000.0], "log10_chance_per_collision": {"rev-vdW-DF2": [0.0, 0.0, 0.0], "r²SCAN+rVV10": [0.0, 0.0, 0.0], "optB88-vdW": [0.0, 0.0, 0.0], "RPBE": [-2.1, -2.4, -2.6], "range": [2.1, 2.4, 2.6], "range_without_RPBE": [0.0, 0.0, 0.0]}}}, "in_rev-vdW-DF2": {"apart": {"CH3C(CH2)CH3*": "C to 2 Ru; C to 1 Ru", "CH3C(CH)CH3*": "C to 3 Ru; H to 1 Ru; C to 1 Ru", "H*": "H to 2 Ru"}, "along_the_path": {"before": {"eV_against_the_top_on_the_structures_mesh": -0.44, "parting_C1–H3_Å": 1.13, "bonded": "C to 2 Ru; C to 1 Ru"}, "top": {"eV_against_the_top_on_the_structures_mesh": 0.0, "parting_C1–H3_Å": 1.63, "bonded": "C to 2 Ru; H to 1 Ru; C to 1 Ru"}, "after": {"eV_against_the_top_on_the_structures_mesh": -0.52, "parting_C1–H3_Å": 2.8, "bonded": "C to 2 Ru; H to 2 Ru; C to 1 Ru"}}, "at_the_top": {"bonds_to_the_slab_Å": {"C1–Ru(s)": [2.05, 2.15], "H3–Ru(s)": [1.68], "C4–Ru(s)": [2.24]}, "own_bonds_Å": {"C1–C4": 1.42, "C4–C5": 1.51, "C4–C9": 1.51}, "bader_charge_e": -0.34, "bader_charges_e": {"C1": -0.3, "C4": -0.07, "C5": 0.02, "C9": 0.03}, "work_function_eV": {"clean": 4.87, "with_it": 4.47}, "d_band_centre_of_the_bonded_atoms_when_clean_eV": -1.36, "largest_move_of_a_slab_atom_Å": 0.1, "wavenumbers_cm-1": "827i 55 110 135 193 223 233 274 348 392 409 486 590 786 818 911 957 1002 1030 1059 1206 1335 1337 1354 1371 1418 1432 1444 1775 2724 2882 2896 2953 2968 2992 3013", "structure_Å": "C1 0.00 0.00 1.62; H2 -1.01 -0.15 2.04; H3 0.73 -1.46 1.69; C4 0.79 1.07 2.12; C5 2.30 0.96 2.18; H6 2.73 0.29 1.40; H7 2.60 0.49 3.14; H8 2.80 1.94 2.11; C9 0.20 1.97 3.18; H10 -0.89 2.06 3.09; H11 0.43 1.57 4.19; H12 0.64 2.98 3.13; Ru(s) 0.02 1.48 0.06; Ru(s) 0.32 -1.31 0.07"}}, "notes": ["No barrier was sought between the gas and its adsorbed state."], "run_times": ["a search for a fragment's poses with the learned potential PET-MAD (92 atoms): 849 s on 16 vCPUs (Intel Xeon).", "a search for a step's saddles with the learned potential PET-MAD (92 atoms): 806 s on 16 vCPUs (AMD EPYC).", "rev-vdW-DF2 search for a saddle and its ends in our DFT code, with the learned potential PET-MAD choosing the steps (92 atoms): 1,237 s on 16 vCPUs (AMD EPYC).", "rev-vdW-DF2 relaxation of a slab in our DFT code (80 atoms): 45 s on 16 vCPUs (AMD EPYC).", "rev-vdW-DF2 single point on a slab in our DFT code, with a search for lower electronic states, 3 runs (80 to 92 atoms): 31 to 1,302 s each on 16 vCPUs (AMD EPYC, Intel Xeon).", "r²SCAN+rVV10 single point on a slab in our DFT code, with a search for lower electronic states, 2 runs (80 to 92 atoms): 170 to 568 s each on 16 vCPUs (AMD EPYC, Intel Xeon).", "optB88-vdW single point on a slab in our DFT code, with a search for lower electronic states, 2 runs (80 to 92 atoms): 45 to 220 s each on 16 vCPUs (AMD EPYC, Intel Xeon).", "RPBE single point on a slab in our DFT code, with a search for lower electronic states, 2 runs (80 to 92 atoms): 39 to 223 s each on 16 vCPUs (AMD EPYC, Intel Xeon).", "searches for saddles and their ends with a learned potential, and not DFT (92 atoms): 17 s on one shared H100.", "rev-vdW-DF2 force constants of an adsorbate by finite differences in our DFT code, 2 runs (92 atoms): 793 to 870 s each on 16 vCPUs (AMD EPYC)."]}